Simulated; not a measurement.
{"formula": "Mg3Ag4Al4", "space_group": "Immm", "property": "orbital make-up of the electronic states", "method": {"name": "r²SCAN, with Löwdin's projections of the states", "program": "our DFT code", "known_error": "In our tests on 61 crystals, our DFT code and VASP agreed within 0.05 eV on a centre and 1 point on a share nine times in ten, but another choice of orbitals often changes a share by 10 to 60% of itself, and typically moves a centre by 0.1 eV, or by 0.3 for an early metal's d and 0.7 for a metal's p."}, "notes": ["Our DFT code projects the states on free atoms' orbitals, made orthogonal by Löwdin's method, and our own script averages over energy, so counts and shares are approximate.", "A shell's centre is the mean energy of the middle 80% of its filled states, over all its element's atoms, and its marks are the means around their 10% and 90% points. Its count includes its share of the bonds, so a formally empty shell has one too.", "Energies are from the Fermi level, and states are counted down to −12 eV, or −17 for Al 3p. A shell may have gaps between its marks, so its centre is a mean and needn't be a level. Weight in a distant band can pull a mark far out, and the centre too.", "Densities of states are of both spins, and are converged to about 5%, except beside narrow peaks and in dips. Those at the Fermi level are averaged over about 0.1 eV, so beside a steep edge they take in its tail."], "caution": "Some of these results are doubtful; see the notes after them.", "structure": {"cell": {"a": 4.133, "b": 7.601, "c": 13.259}, "sites": [["Mg", "2a", 0, 0, 0], ["Mg", "4j", 0.5, 0, 0.3852], ["Ag", "4h", 0, 0.1903, 0.5], ["Ag", "4i", 0, 0, 0.2345], ["Al", "8l", 0, 0.3132, 0.3212]], "relaxed_in": "r²SCAN", "starting_structure": "a calculated one from the Alexandria database"}, "values": {"filled_shells": {"Ag 4d": {"electrons_per_atom": 9.8, "centre_eV": -5.86, "lower_mark_eV": -6.8, "upper_mark_eV": -4.8}, "Al 3p": {"electrons_per_atom": 2.7, "centre_eV": -3.27, "lower_mark_eV": -7.1, "upper_mark_eV": -0.6}}, "states_at_the_fermi_level_per_eV_per_atom": 0.26, "mean_states_per_eV_per_atom_in_ranges_from_the_fermi_level": {"−1.5 to 0 eV": 0.33, "−0.3 to 0 eV": 0.28, "0 to 0.3 eV": 0.26, "0 to 1.5 eV": 0.3}, "shares_at_the_fermi_level_percent": {"Al 3p": 52, "Ag 4d": 5, "the rest": 43}, "states_at_the_fermi_level_per_eV_per_atom_of_its_element": {"Ag 4d": 0.037, "Al 3p": 0.38}}, "ground_state": {"method": "r²SCAN", "program": "our DFT code", "energy_above_hull_meV_per_atom": 98, "magnetic_order": "none"}, "notes_on_the_results": {"notes": ["Within 1.5 eV of the Fermi level the density of states, per eV and atom and averaged over about 0.1 eV, is highest (0.40) at −0.70 eV. Within 1.5 eV of the Fermi level it is lowest (0.25) at +0.10 eV.", "The rest of the states lies in shells that aren't named, such as most elements' outer s, or in no orbital, as between the atoms. At the Fermi level it is so large that the named shells are a poor description. Most metals' empty p shells aren't projected on, so their neighbours' counts and shares take in part of that weight."]}, "run_times": {"this_property": ["Our DFT code, r²SCAN single point with density of states (11 atoms, 9×9×9 k-mesh, 17×17×17 k-mesh for the density of states): 94 s on 16 vCPUs (Intel Xeon)."]}}